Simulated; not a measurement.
{"formula": "Lu2OsAg", "space_group": "Fm-3m", "property": "Mössbauer parameters", "of": {"nucleus": "189Os"}, "method": {"name": "r²SCAN", "program": "dft", "known_error": "In our tests its isomer shifts missed 5 measured ones by 0.18 mm/s on average, of a range of 5.3."}, "notes": ["The parameters are for atoms at rest. They are calculated with harder PAW data than usual. Velocities are for the γ ray of 36.2 keV.", "The isomer shift is against a source of ¹⁸⁹Ir, from the density at the nucleus by a straight line that is fitted to the measured shifts of 5 sites. So few sites, none of them in an alloy, make the known error itself unsure, and three of them are complex ions, which we calculated in salts of our own choice.", "The values leave out spin–orbit coupling."], "structure": {"cell": {"a": 6.813}, "sites": [["Lu", "8c", 0.25, 0.25, 0.25], ["Os", "4a", 0, 0, 0], ["Ag", "4b", 0.5, 0.5, 0.5]], "relaxed_in": "r²SCAN", "starting_structure": "a calculated one from the Materials Project"}, "values": {"sites": {"Os": {"isomer_shift_mm_per_s": -1.55, "quadrupole_coupling_mm_per_s": 0}}}, "ground_state": {"method": "r²SCAN", "program": "dft", "energy_above_hull_meV_per_atom": 54, "magnetic_order": "none"}, "notes_on_the_results": {"notes": ["By Löwdin's projections, Os's d orbitals hold 7.29 electrons. These counts move charge from anions to cations, so they compare only between sites with like neighbours, and to about 0.03 electron.", "The remaining notes are on the crystal's structure and ground state.", "The crystal lies 54 meV per atom above another structure of this formula, one from Alexandria in space group P4/mmm."]}, "run_times": {"this_property": ["r²SCAN single point with electric field gradients, 2 runs (4 atoms, 800 eV cutoff): 25 s (17×17×17 k-mesh) and 1.8 min (23×23×23 k-mesh) on 4 vCPUs (Intel Xeon).", "r²SCAN single point (4 atoms, 14×14×14 k-mesh): 31 s on 4 vCPUs (Intel Xeon).", "Together these used 11 vCPU-minutes."]}}